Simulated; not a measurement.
{"formula": "NiSbSe", "space_group": "Pmn2_1", "property": "orbital make-up of the electronic states", "method": {"name": "r²SCAN, with Löwdin's projections of the states", "program": "our DFT code", "known_error": "In our tests on 61 crystals, our DFT code and VASP agreed within 0.05 eV on a centre and 1 point on a share nine times in ten, but another choice of orbitals often changes a share by 10 to 60% of itself, and typically moves a centre by 0.1 eV, or by 0.3 for an early metal's d and 0.7 for a metal's p."}, "notes": ["Our DFT code projects the states on free atoms' orbitals, made orthogonal by Löwdin's method, and our own script averages over energy, so counts and shares are approximate.", "A shell's centre is the mean energy of the middle 80% of its filled states, over all its element's atoms, and its marks are the means around their 10% and 90% points. Its count includes its share of the bonds, so a formally empty shell has one too.", "Energies are from the Fermi level, and states are counted down to −12 eV, or −17 for Sb 5s, Sb 5p and Se 4p. A shell may have gaps between its marks, so its centre is a mean and needn't be a level. Weight in a distant band can pull a mark far out, and the centre too.", "Densities of states are of both spins, and are converged to about 5%, except beside narrow peaks and in dips. Those at the Fermi level are averaged over about 0.1 eV, so beside a steep edge they take in its tail.", "The rest of the states lies in shells that aren't named, such as most elements' outer s, or in no orbital, as between the atoms. Most metals' empty p shells aren't projected on, so their neighbours' counts and shares take in part of that weight.", "These states are calculated without spin–orbit coupling, which would split Sb 5p and Se 4p."], "caution": "The crystal's structure or ground state is in some doubt; see the notes after the results.", "structure": {"cell": {"a": 3.799, "b": 5.078, "c": 6.083}, "sites": [["Ni", "2a", 0, 0.2354, 0], ["Sb", "2a", 0, 0.4673, 0.3699], ["Se", "2a", 0, 0.0397, 0.6338]], "relaxed_in": "r²SCAN", "starting_structure": "a calculated one from the Alexandria database"}, "values": {"filled_shells": {"Ni 3d": {"electrons_per_atom": 8.8, "centre_eV": -2.46, "lower_mark_eV": -4.0, "upper_mark_eV": -1.3}, "Sb 5s": {"electrons_per_atom": 1.8, "centre_eV": -9.62, "lower_mark_eV": -11.8, "upper_mark_eV": -4.0}, "Sb 5p": {"electrons_per_atom": 3.1, "centre_eV": -3.88, "lower_mark_eV": -8.0, "upper_mark_eV": -1.4}, "Se 4p": {"electrons_per_atom": 4.5, "centre_eV": -4.13, "lower_mark_eV": -6.8, "upper_mark_eV": -1.5}}, "states_at_the_fermi_level_per_eV_per_atom": 0.51, "mean_states_per_eV_per_atom_in_ranges_from_the_fermi_level": {"−1.5 to 0 eV": 0.38, "−0.3 to 0 eV": 0.53, "0 to 0.3 eV": 0.52, "0 to 1.5 eV": 0.47}, "shares_at_the_fermi_level_percent": {"Ni 3d": 48, "Se 4p": 22, "Sb 5p": 18, "Sb 5s": 7, "the rest": 5}, "states_at_the_fermi_level_per_eV_per_atom_of_its_element": {"Ni 3d": 0.73, "Sb 5s": 0.11, "Sb 5p": 0.28, "Se 4p": 0.34}}, "ground_state": {"method": "r²SCAN", "program": "our DFT code", "energy_above_hull_meV_per_atom": 0, "magnetic_order": "ferromagnetic", "kind_of_order_is_decided_in_this_method": false}, "notes_on_the_results": {"notes": ["Within 1.5 eV of the Fermi level the density of states, per eV and atom and averaged over about 0.1 eV, is highest (0.59) at the lower end of that range. Within 1.5 eV of the Fermi level it is lowest (0.20) at −0.90 eV.", "The remaining notes are on the crystal's structure and ground state.", "The magnetic order is undecided, since the lowest states are too close to rank with confidence. DFT often gives a metal weak moments that the real one lacks, so this one's may not be real."]}, "run_times": {"this_property": ["Our DFT code, r²SCAN single point with density of states (6 atoms, 378 k-points, 2,431-point k-mesh for the density of states, spin-polarised): 76 s on 16 vCPUs (AMD EPYC)."]}}